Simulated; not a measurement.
{"film": "amorphous In–Ga oxide (In:Ga = 3:1)", "defect": "an oxygen vacancy", "method": "Plane-wave PAW DFT in VASP 6.6.1, with the potentials In_d, Ga_d_GW, Zn, O and H, at 450 eV, in a periodic amorphous cell of about 72 metal atoms, made self-consistent at the one k-point (¼, ¼, ¼). Each run begins with a rough one in PBEsol, which in a charged cell gives a BRMIX warning, as it starts from neutral atoms. Every run is a single point at a structure that r²SCAN relaxed in our DFT code, in a cell that a learned potential had quenched. A defect's structure is a minimum from a search about one site. It needn't be the lowest there, nor its charge the stable one. The cell has one defect for about 100 O, and a uniform background cancels any charge. Its O are matched to the perfect film's by the least movement, which also names any vacant site, and a distance from the defect is from the nearest of that site and its H. The O K edge is the absorption of X-rays by one O's 1s electron, in the dipole approximation, as the mean of three polarisations. The cell is made self-consistent, without spin, with a whole 1s electron or half of one taken from that O and from the cell, in the meta-GGA r²SCAN or LAK. With that density held, the empty levels are found at four special k-points. A line's energy is its level, plus the cost in total energy of the whole hole in the same functional, plus one constant for each method, which puts crystalline ZnO's highest peak at 537.6 eV, the median of seven published spectra, which span 1.1 eV. Lines are Gaussians, 1 eV wide at half height, and there are no vibrations or excitations of a second electron. Everything is for 528 to 548 eV. The edge is where the cross-section first reaches 0.25 Mb, the mean energy is weighted by it, and a peak is a maximum that stands out by 3% of the highest. An initial-state shift is the depth of r²SCAN's 1s level with no hole, less the mean in the perfect cell. For that, the levels of the half of the atoms that lie furthest from the defect are aligned with the perfect cell's. The O is the hydroxyl's, or at a vacancy the one within 4 Å whose level the vacancy changes most, up or down. It's compared with the O at the same site of the perfect film. A film's spectrum would be the mean over all its O. The initial-state shifts aren't corrected for the charged defect's periodic images or background. In, Ga and Zn count as bonded to O within 2.65, 2.35 and 2.5 Å, and to H within 2.45, 2.2 and 2.25, and H to O within 1.3.", "film's_making": "The film is modelled by 8 cubic, periodic and stoichiometric cells of 180 atoms, with no surface and no hydrogen of their own. A learned potential cooled each from a melt, at 10 K/ps from 1,900 to 700 K, at no pressure. r²SCAN relaxed the cells to zero pressure, though a cube keeps a shear stress of about 1 GPa, and aged them: it put a vacancy (neutral, and +2) or a proton at each O, or a hydride beside each metal atom, relaxed, undid that and relaxed again, and kept any form that was over 0.04 eV lower with no O–O or metal–metal bond. A wider search can still find lower ones. A sputtered or ALD film isn't made so, and its structure may differ.", "known_errors": "At three sites in r²SCAN with a whole hole, a 3×3×3 mesh in place of the four k-points changed the cross-section by 1% on average, and moved the edge and peaks by at most 0.1 eV, though a faint peak can come or go. No larger cell was tried, and no second code has repeated a spectrum.", "lab_check": "Six measured peaks of crystalline β-Ga₂O₃, In₂O₃ and Mg(OH)₂ were compared with our nearest ones. On the scale that we had fixed beforehand, from the highest peaks of ZnO and MgO, r²SCAN's with a whole hole were 1.0 eV off on average, or 30% of the peaks' spacing, which misses our bar of 15%. That matched different peaks of MgO, so after seeing the spectra we set the scale here on ZnO alone. On it the miss is 0.5 eV (15%) with a whole hole in either functional, which is no fresh test. Half a hole does as well on the oxides, but gives no separate first peak in the hydroxide. The heights weren't checked, and we found no measured spectrum of a film like these or of a defect.", "series": "O K edges: oxygen vacancies in amorphous In–Ga oxide (In:Ga = 3:1)", "cell": {"name": "cell 6, site 172", "atoms_with_no_defect": "In54 Ga18 O108", "side_Å": 13.28, "film's_density_g/cm³": 6.51}, "charge": "+2", "metals_about_the_vacant_site_in_the_perfect_film": "In3Ga", "atoms_within_4_Å_of_the_defect_or_described_below,_by_their_numbers_in_this_cell,_xyz_in_Å": "the vacant site: 0.00 0.00 0.00; O 90: 1.38 -0.67 1.57; In 11: 0.03 -1.52 -1.63; Ga 63: -0.87 1.73 -1.14; O 73: -2.15 0.77 0.07; In 26: -1.61 -0.87 1.44; O 118: -0.59 0.32 -2.29; In 17: 1.06 1.39 1.82; O 99: -0.93 -2.46 0.04; O 91: -0.38 2.67 0.44; O 87: -0.84 0.86 2.56; O 113: 2.08 -1.09 -1.81; O 105: 2.23 2.06 0.34; In 13: 3.07 -1.05 0.33; O 164: 0.67 2.60 -2.12; In 42: -2.11 2.56 1.66; O 82: -0.87 -2.05 2.99; Ga 69: -3.72 0.16 -0.78; O 144: -1.68 -2.18 -2.75; O 93: -3.67 -1.55 -0.19; O 111: 2.51 -3.08 0.35", "about_this_form": ["This form is a minimum in r²SCAN, but not in HSE06. Relaxing it in HSE06 in our DFT code led to another structure, with a move of 0.6 Å and a formation energy about 0.1 eV lower. All values here, HSE06's included, are at r²SCAN's structure.", "A wider search in r²SCAN has since found a lower form at this site and charge."], "O": "atom 118", "is": "the most changed O within 4 Å", "neighbours_(and_how_many_O_each_metal_has)": "Ga at 1.85 Å (5 O), In at 2.05 Å (5 O), In at 2.12 Å (5 O)", "from_the_defect_Å": 2.39, "in_the_perfect_film": "Ga at 1.92 Å (6 O), In at 2.13 Å (6 O), In at 2.20 Å (6 O), In at 2.23 Å (5 O)", "moved_from_there_Å": 0.45, "initial-state_shift_in_r²SCAN_eV": 0.33, "of_which_the_change_from_the_perfect_film_eV": 0.93, "absorption_in_the_perfect_film": {"cross-section_in_Mb_at_every_0.5_eV_from_528_eV": {"r²SCAN, whole hole": "0.00 0.00 0.00 0.00 0.01 0.03 0.07 0.14 0.26 0.46 0.60 0.65 0.61 0.68 0.80 0.73 0.70 0.73 0.75 0.74 0.72 0.67 0.66 0.71 0.76 0.78 0.84 0.83 0.72 0.62 0.48 0.42 0.41 0.39 0.36 0.35 0.33 0.31 0.28 0.27 0.28", "r²SCAN, half a hole": "0.00 0.00 0.00 0.01 0.03 0.06 0.11 0.19 0.33 0.47 0.60 0.64 0.56 0.63 0.79 0.80 0.76 0.77 0.79 0.79 0.76 0.73 0.73 0.82 0.90 0.97 1.03 0.98 0.96 0.83 0.68 0.61 0.56 0.50 0.46 0.43 0.40 0.36 0.32 0.33 0.33", "LAK, whole hole": "0.00 0.00 0.00 0.00 0.01 0.03 0.07 0.14 0.26 0.43 0.54 0.60 0.60 0.68 0.79 0.74 0.71 0.71 0.72 0.70 0.68 0.62 0.61 0.65 0.73 0.75 0.80 0.81 0.71 0.61 0.50 0.44 0.42 0.39 0.36 0.35 0.32 0.30 0.28 0.26 0.28"}, "peaks_in_eV_(and_Mb)": {"r²SCAN, whole hole": "533.5 (0.65), 535.0 (0.80), 537.0 (0.75), 541.2 (0.86)", "r²SCAN, half a hole": "533.3 (0.65), 535.2 (0.81), 537.4 (0.79), 540.9 (1.03)", "LAK, whole hole": "535.0 (0.79), 541.3 (0.82)"}, "edge_eV": {"r²SCAN, whole hole": 531.96, "r²SCAN, half a hole": 531.75, "LAK, whole hole": 531.98}, "mean_energy_eV": {"r²SCAN, whole hole": 539.0, "r²SCAN, half a hole": 539.31, "LAK, whole hole": 539.03}}, "absorption_with_the_defect": {"cross-section_in_Mb_at_every_0.5_eV_from_528_eV": {"r²SCAN, whole hole": "0.00 0.00 0.00 0.00 0.00 0.03 0.09 0.22 0.39 0.62 0.83 0.87 0.86 0.77 0.60 0.55 0.61 0.67 0.68 0.65 0.57 0.59 0.58 0.50 0.45 0.49 0.55 0.56 0.57 0.58 0.55 0.54 0.54 0.56 0.56 0.50 0.43 0.42 0.42 0.39 0.36", "r²SCAN, half a hole": "0.00 0.00 0.00 0.00 0.02 0.06 0.14 0.24 0.39 0.61 0.78 0.90 0.91 0.83 0.74 0.65 0.70 0.77 0.80 0.72 0.70 0.73 0.65 0.54 0.52 0.57 0.63 0.66 0.67 0.66 0.65 0.64 0.67 0.70 0.65 0.57 0.53 0.52 0.49 0.45 0.42", "LAK, whole hole": "0.00 0.00 0.00 0.00 0.01 0.04 0.12 0.25 0.42 0.62 0.79 0.82 0.82 0.73 0.58 0.56 0.62 0.65 0.64 0.61 0.54 0.57 0.56 0.47 0.43 0.46 0.51 0.54 0.55 0.56 0.53 0.52 0.53 0.55 0.56 0.49 0.42 0.40 0.41 0.38 0.35"}, "peaks_in_eV_(and_Mb)": {"r²SCAN, whole hole": "533.5 (0.87), 536.9 (0.68), 538.7 (0.60), 542.3 (0.58), 544.8 (0.56)", "r²SCAN, half a hole": "533.8 (0.93), 536.9 (0.80), 538.4 (0.73), 544.5 (0.70)", "LAK, whole hole": "533.8 (0.83), 536.5 (0.65), 538.7 (0.58), 542.4 (0.56), 544.8 (0.56)"}, "edge_eV": {"r²SCAN, whole hole": 531.6, "r²SCAN, half a hole": 531.53, "LAK, whole hole": 531.5}, "mean_energy_eV": {"r²SCAN, whole hole": 539.06, "r²SCAN, half a hole": 539.25, "LAK, whole hole": 539.02}}, "change_from_the_perfect_film_eV": {"edge": {"r²SCAN, whole hole": -0.36, "r²SCAN, half a hole": -0.22, "LAK, whole hole": -0.48}, "mean energy": {"r²SCAN, whole hole": 0.07, "r²SCAN, half a hole": -0.06, "LAK, whole hole": -0.01}}, "run_times": ["r²SCAN ground state, with core levels and field gradients, in VASP, 2 runs (179 to 180 atoms): 755 to 853 s each on 16 vCPUs (AMD EPYC, Intel Xeon).", "r²SCAN single point with a core hole, and its absorption at that density, in VASP, 2 runs (179 to 180 atoms): 1,564 to 1,817 s each on 16 vCPUs (AMD EPYC).", "r²SCAN single point with half a core hole, and its absorption at that density, in VASP, 2 runs (179 to 180 atoms): 1,787 to 2,308 s each on 16 vCPUs (AMD EPYC, Intel Xeon).", "LAK single point with a core hole, and its absorption at that density, in VASP, 2 runs (179 to 180 atoms): 3,243 to 3,671 s each on 16 vCPUs (AMD EPYC).", "LAK ground state, with core levels and field gradients, in VASP, 2 runs (179 to 180 atoms): 777 to 806 s each on 16 vCPUs (AMD EPYC)."]}